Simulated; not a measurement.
{"formula": "GdMg2", "space_group": "Fd-3m", "property": "vacancy", "of": {"defect": "Mg vacancy", "charge": 0}, "method": {"name": "r²SCAN supercell, relaxed in a fixed cell", "program": "dft", "known_error": "In 25 pure metals the vacancy's energy was 0.3 eV from the measured one on average and up to 1.1 eV off; no alloy or metallic compound was checked, and of magnetic compounds only two oxides, whose O vacancies were 0.3 and 0.9 eV too high."}, "notes": ["It is in an antiferromagnetic supercell of 48 atoms that repeats every 12.1 Å.", "In the compound the chemical potential of Mg is at most its element's, and wherever it is lower, the vacancy costs less by as much.", "The remaining notes are on the crystal's structure and ground state.", "r²SCAN can choose the wrong magnetic order in a metal."], "caution": "The crystal's structure or ground state is in some doubt; see the notes after the results.", "values": {"formation_energy_with_its_atom_put_in_its_element_eV": 1.26, "the_same_with_no_atom_moved_eV": 1.29, "element_as": "hcp Mg (space group P6_3/mmc)", "change_of_net_moment_muB": 0.5}, "structure": {"origin_choice": 2, "cell": {"a": 8.599}, "sites": [["Gd", "8a", 0.125, 0.125, 0.125], ["Mg", "16d", 0.5, 0.5, 0.5]], "relaxed_in": "r²SCAN", "starting_structure": "a measured one from the Crystallography Open Database"}, "ground_state": {"method": "r²SCAN", "program": "dft", "energy_above_hull_meV_per_atom": 0, "magnetic_order": "antiferromagnetic"}, "notes_on_the_results": {"notes": ["A magnetic order or a slight distortion makes its Mg atoms unlike, and this is the cheapest that was calculated.", "Relaxing moves the nearest atoms: 6 Mg by 0.06 Å inwards; 6 Gd by 0.03 Å outwards.", "A learned potential (PET-OMat) gave DFT its first guesses, and found no other low minimum by pushing the atoms around this vacancy. Also relaxed: another Mg, 0.25 eV higher (its largest move is Mg's 0.07 Å). That comparison is only on the relaxation's coarser k-points.", "The remaining notes are on the crystal's structure and ground state.", "In its magnetic order, a distortion shifts atoms by up to 0.01 Å, which is averaged out in the structure that is given."]}, "run_times": {"this_property": ["The learned potential PET-OMat, relaxations of a supercell with a vacancy (47 atoms, 2 defect positions): 36 s on 16 vCPUs (AMD EPYC).", "r²SCAN relaxation in a fixed cell, 3 runs (16 k-points, spin-polarised, 3 steps): from 35 s (48 atoms) to 96 s (47 atoms) on 16 vCPUs (Intel Xeon), summing to 3.4 min.", "r²SCAN single point, 4 runs (spin-polarised): from 34 s (12 atoms, 500 k-points) to 3.7 min (47 atoms, 5×5×5 k-mesh) on 16 vCPUs (Intel Xeon), summing to 8.3 min.", "r²SCAN single point (12 atoms, 64 k-points, spin-polarised): 29 s on 4 vCPUs (Intel Xeon).", "Together these used 3.3 vCPU-hours.", "Its runs, timed or not, include those on the perfect crystal, but not any shared ones behind its element's energy."]}}